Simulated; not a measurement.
{"formula": "Zr3Ga3Al", "space_group": "C2/m", "property": "relaxed structure and formation energy", "method": {"name": "r²SCAN", "program": "dft", "known_error": "On alloys and other crystals with few anions or none in our tests, it missed measured formation enthalpies by 0.05 eV per atom and volumes by 1.5% on average. Its competing phases and elements may have used any of our builds. Put on one zero, their energies agreed within 0.13 meV per atom in nine of ten, but about one magnetic run in fifty ended in another state."}, "notes": ["A learned potential took the relaxation's first steps, and DFT finished it. No distortion of lower symmetry was looked for, except any that an order of spins or orbitals brings, so the crystal may be unstable against one.", "The hull is built from a list of measured and predicted phases of these elements, in the same method. Most of those were relaxed by a learned potential and then loosely by DFT, which in a few left the potential's cell as it was.", "In our tests the cohesive energies of 22 transition metals missed by 0.4 eV per atom on average, and a compound carries its elements' errors in proportion.", "The states at the Fermi level are averaged over about 0.1 eV.", "A label such as Zr1 counts that element's sites, in the structure's order.", "The formation energy is relative to ω-Zr (lower in r²SCAN than its usual form), α-Ga and fcc Al.", "Our list of phases has no other structure of this formula, so none was compared."], "structure": {"cell": {"a": 10.323, "b": 3.971, "c": 13.409, "beta": 108.95}, "sites": [["Zr", "4i", 0.0112, 0, 0.3736], ["Zr", "4i", 0.1104, 0, 0.9247], ["Zr", "4i", 0.2402, 0, 0.2264], ["Ga", "4i", 0.3716, 0, 0.4575], ["Ga", "4i", 0.3859, 0, 0.9249], ["Ga", "4i", 0.4869, 0, 0.7772], ["Al", "4i", 0.2709, 0, 0.6175]], "relaxed_in": "r²SCAN", "before_relaxation": {"source": "a calculated one from the Alexandria database", "space_group": "C2/m", "cell": {"a": 10.374, "b": 3.99, "c": 13.478, "beta": 108.84}, "sites": [["Zr", "4i", 0.0103, 0, 0.3732], ["Zr", "4i", 0.1106, 0, 0.9248], ["Zr", "4i", 0.2399, 0, 0.2262], ["Ga", "4i", 0.3712, 0, 0.4577], ["Ga", "4i", 0.3848, 0, 0.9249], ["Ga", "4i", 0.4888, 0, 0.7776], ["Al", "4i", 0.2719, 0, 0.619]]}}, "values": {"formation_energy_eV_per_atom": -0.679, "energy_above_hull_meV_per_atom": 15, "cohesive_energy_eV_per_atom": 4.85, "band_gap_eV": 0.0, "states_at_fermi_level_per_eV_per_atom": 0.44, "unenhanced_sommerfeld_coefficient_mJ_per_K2_per_mol_of_atoms": 1.03, "density_g_per_cm3": 6.51, "volume_Å3_per_atom": 18.57, "magnetic_order": "none", "dimensions_of_bonding": 3, "is_polar": false, "nearest_neighbours_Å": {"Ga–Al": 2.48, "Ga–Ga": 2.52, "Zr–Ga": 2.8}, "neighbours": {"Zr1": "6 Ga (2 at 2.84, 2 at 2.89 and 2 at 2.96 Å), 3 Al (1 at 2.95 and 2 at 2.97 Å) and 5 Zr at 3.47 to 3.78 Å [1 more Al at 3.49 Å]", "Zr2": "7 Ga at 2.80 to 3.05 Å and 8 Zr at 3.50 to 3.83 Å", "Zr3": "6 Ga at 2.83 to 3.06 Å, 2 Al at 2.91 Å and 6 Zr (2 at 3.48, 3 at 3.53 and 1 at 3.54 Å)", "Ga1": "3 Al (2 at 2.48 and 1 at 2.67 Å), 1 Ga at 2.52 Å and 5 Zr (2 at 2.89, 1 at 2.95 and 2 at 2.96 Å)", "Ga2": "2 Ga at 2.52 and 2.55 Å (96° apart) and 7 Zr (2 at 2.82, 3 at 2.84 and 2 at 3.05 Å)", "Ga3": "1 Ga at 2.52 Å, 1 Al at 2.54 Å and 7 Zr at 2.80 to 3.06 Å", "Al": "4 Ga (2 at 2.48, 1 at 2.54 and 1 at 2.67 Å) and 5 Zr (2 at 2.91, 1 at 2.95 and 2 at 2.97 Å)"}, "shortest_distances_of_other_pairs_Å": {"Al–Al": 3.63}, "lowest_mixture_of_other_formulas": [{"formula": "Zr2Ga2Al", "space_group": "Fdd2", "share_of_atoms": 0.714, "formation_energy_eV_per_atom": -0.681, "structure_is_by_analogy": true}, {"formula": "ZrGa", "space_group": "I4_1/amd", "share_of_atoms": 0.286, "formation_energy_eV_per_atom": -0.724, "structure_is_from": "the Materials Project"}], "energy_above_that_mixture_meV_per_atom": 15}, "notes_on_the_results": {"notes": ["The relaxed crystal is itself among the listed phases, one from Alexandria.", "No lower state came from starting with parallel or opposed spins."]}, "run_times": {"relaxation_and_ground_state": ["The learned potential PET-MAD, first guess at the structure, which DFT may not use (14 atoms): 10 s on 4 vCPUs (Intel Xeon).", "r²SCAN single point, 2 runs (14 atoms): 12 s (144 k-points, light settings) and 27 s (36 k-points, spin-polarised) on 4 vCPUs (AMD EPYC).", "r²SCAN single point, 10 runs: from 5 s (14 atoms, 160 k-points, light settings) to 43 s (28 atoms, 72 k-points, spin-polarised, light settings) on 16 vCPUs (AMD EPYC), summing to 3.3 min.", "r²SCAN relaxation (14 atoms, 144 k-points, 5 steps): 13 s on 16 vCPUs (AMD EPYC).", "r²SCAN single point with band energies (14 atoms, 200 k-points, bands at 253 k-points): 18 s on 16 vCPUs (AMD EPYC).", "Together these used 65 vCPU-minutes."]}}